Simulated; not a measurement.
{"formula": "C20H36N4O10", "space_group": "P-1", "property": "spin–orbit splittings at the band edges", "method": {"name": "r²SCAN with spin–orbit coupling", "program": "dft", "known_error": "In our tests on 11 semiconductors with no atom heavier than tellurium, r²SCAN's split-off energies were typically 5% under the measured ones (in Carrier and Wei, arXiv:cond-mat/0403409), while its gaps are usually too narrow, and its spin splittings have had only one test against measurement (Sakano et al., arXiv:1205.3005)."}, "notes": ["The bands, and so the gap, were made self-consistent with spin–orbit coupling, with no atom moved.", "The crystal has an inversion, which with time reversal keeps every level twofold, so no band's spins are split.", "Coordinates of k are in the reciprocal axes of the conventional cell.", "The remaining notes are on the crystal's structure and ground state.", "The gap in r²SCAN+rVV10 is typically 20 to 30% too narrow, by our tests."], "values": {"r²SCAN_gap_without_the_coupling_eV": 5.09, "r²SCAN_gap_with_the_coupling_eV": 5.09, "valence_top_at": "zone-boundary point k = (0, 0.5, 0)", "conduction_bottom_at": "zone-boundary point k = (0.5, 0, −0.5)", "valence_spin_splitting_meV": 0, "valence_spin_splitting_coefficient_α_eV_Å": 0, "conduction_spin_splitting_meV": 0, "conduction_spin_splitting_coefficient_α_eV_Å": 0}, "structure": {"cell": {"a": 4.744, "b": 7.971, "c": 16.291, "alpha": 96.8, "beta": 96.04, "gamma": 107.94}, "sites": [["C", "2i", 0.0657, 0.4412, 0.4732], ["C", "2i", 0.1321, 0.5091, 0.3918], ["C", "2i", 0.1988, 0.6861, 0.134], ["C", "2i", 0.2014, 0.0745, 0.691], ["C", "2i", 0.2358, 0.8836, 0.8836], ["C", "2i", 0.244, 0.9775, 0.7606], ["C", "2i", 0.2755, 0.4052, 0.3358], ["C", "2i", 0.3622, 0.5635, 0.102], ["C", "2i", 0.3784, 0.7938, 0.8361], ["C", "2i", 0.4344, 0.5728, 0.0141], ["H", "2i", -0.036, 0.0547, 0.6731], ["H", "2i", 0.0726, 0.487, 0.6451], ["H", "2i", 0.0396, 0.0826, 0.8556], ["H", "2i", 0.0903, 0.6959, 0.5398], ["H", "2i", 0.1902, 0.8784, 0.9469], ["H", "2i", 0.2001, 0.5736, 0.2365], ["H", "2i", 0.2709, 0.4357, 0.5085], ["H", "2i", 0.2223, 0.4282, 0.1069], ["H", "2i", 0.3159, 0.218, 0.7089], ["H", "2i", 0.2314, 0.5581, 0.9714], ["H", "2i", 0.2846, 0.6475, 0.4049], ["H", "2i", 0.3307, 0.1834, 0.4537], ["H", "2i", 0.2712, 0.9995, 0.483], ["H", "2i", 0.2881, 0.0272, 0.6369], ["H", "2i", 0.4068, 0.2959, 0.9887], ["H", "2i", 0.4768, 0.6927, 0.8475], ["H", "2i", 0.4341, 0.4102, 0.8531], ["H", "2i", 0.4769, 0.8056, 0.7112], ["O", "2i", 0.1233, 0.6728, 0.2084], ["O", "2i", 0.1343, 0.7925, 0.0925], ["O", "2i", 0.3397, 0.1261, 0.5033], ["O", "2i", 0.3123, 0.4483, 0.2639], ["O", "2i", 0.3598, 0.282, 0.3602], ["N", "2i", 0.154, -0.0036, 0.8353], ["N", "2i", 0.3813, 0.8541, 0.7606]], "relaxed_in": "r²SCAN+rVV10", "starting_structure": "a measured one from the Crystallography Open Database"}, "ground_state": {"method": "r²SCAN+rVV10", "program": "dft", "energy_above_hull_meV_per_atom": 108, "magnetic_order": "none"}, "notes_on_the_results": {"notes": ["Without the coupling, neither edge is a threefold level that lies clear of the other bands, so no split-off energy is given."]}, "run_times": {"this_property": ["r²SCAN single point, 2 runs (70 atoms): 17 s (24 k-points) and 47 s (80 k-points) on 16 vCPUs (Intel Xeon).", "r²SCAN single point with band energies, 2 runs (70 atoms, 24 k-points): 33 s (bands at 36 k-points) and 48 s (bands at 84 k-points) on 16 vCPUs (Intel Xeon).", "r²SCAN+SOC single point with band energies (70 atoms, 24 k-points, with a search for the band edges over many further k-points): 52 s on 16 vCPUs (Intel Xeon).", "Together these used 53 vCPU-minutes."]}}